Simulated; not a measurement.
{"formula": "La7GaCl12", "space_group": "R-3", "property": "orbital make-up of the electronic states", "method": {"name": "r²SCAN+rVV10, with Löwdin's projections of the states", "program": "our DFT code", "known_error": "In our tests on 61 crystals, our DFT code and VASP agreed within 0.05 eV on a centre and 1 point on a share nine times in ten, but another choice of orbitals often changes a share by 10 to 60% of itself, and typically moves a centre by 0.1 eV, or by 0.3 for an early metal's d and 0.7 for a metal's p."}, "notes": ["Our DFT code projects the states on free atoms' orbitals, made orthogonal by Löwdin's method, and our own script averages over energy, so counts and shares are approximate.", "A shell's centre is the mean energy of the middle 80% of its filled states, over all its element's atoms, and its marks are the means around their 10% and 90% points. Its count includes its share of the bonds, so a formally empty shell has one too.", "Energies are from the valence-band top, and states are counted down to −12 eV, or −17 for La 5d, Ga 4s, Ga 4p and Cl 3p. A shell may have gaps between its marks, so its centre is a mean and needn't be a level. Weight in a distant band can pull a mark far out, and the centre too.", "The shares of the highest filled and the lowest empty state are means over any states that are degenerate with them. Those within 0.3 eV can differ, since a flatter band nearby can outweigh that state.", "The rest of the states lies in shells that aren't named, such as most elements' outer s, or in no orbital, as between the atoms. Most metals' empty p shells aren't projected on, so their neighbours' counts and shares take in part of that weight.", "The d shell of La is wide enough to take in part of the neighbours' states, so its weight in the filled states can be too high.", "The f shell of La is empty in the free atom, so its count is mixed in from other states, and its weight in the filled states depends much on the projection.", "r²SCAN puts the empty f levels of La too low, so their share of the lowest empty states can be too high.", "The remaining notes are on the crystal's structure and ground state.", "r²SCAN+rVV10 can choose the wrong magnetic order, or give one to a crystal that really has none."], "caution": "The crystal's structure or ground state is in some doubt; see the notes after the results.", "structure": {"cell": {"a": 15.36, "c": 8.97}, "sites": [["La", "3a", 0, 0, 0], ["La", "18f", 0.0368, 0.1703, 0.3012], ["Ga", "3b", 0, 0, 0.5], ["Cl", "18f", 0.0389, 0.5806, 0.1635], ["Cl", "18f", 0.0419, 0.1908, 0.8534]], "relaxed_in": "r²SCAN+rVV10", "starting_structure": "a calculated one from the Alexandria database"}, "values": {"filled_shells": {"La 5d": {"electrons_per_atom": 1.7, "centre_eV": -3.38, "lower_mark_eV": -6.5, "upper_mark_eV": -0.5}, "La 4f": {"electrons_per_atom": 0.2, "centre_eV": -3.19, "lower_mark_eV": -6.0, "upper_mark_eV": -0.4}, "Ga 4s": {"electrons_per_atom": 1.1, "centre_eV": -5.72, "lower_mark_eV": -6.6, "upper_mark_eV": -5.2}, "Ga 4p": {"electrons_per_atom": 2.3, "centre_eV": -1.22, "lower_mark_eV": -1.7, "upper_mark_eV": -1.0}, "Cl 3p": {"electrons_per_atom": 5.4, "centre_eV": -5.66, "lower_mark_eV": -6.5, "upper_mark_eV": -5.0}}, "shares_within_0.3_eV_of_the_valence_band_top_percent": {"La 5d": 75, "La 4f": 13, "Cl 3p": 4, "Ga 4p": 3, "the rest": 5}, "shares_within_0.3_eV_of_the_conduction_band_bottom_percent": {"La 5d": 76, "La 4f": 15, "Cl 3p": 4, "Ga 4p": 1, "the rest": 4}, "shares_of_the_highest_filled_state_percent": {"La 5d": 76, "La 4f": 16, "Cl 3p": 3, "the rest": 4}, "shares_of_the_lowest_empty_state_percent": {"La 5d": 82, "La 4f": 10, "Cl 3p": 3, "Ga 4p": 1, "the rest": 4}}, "ground_state": {"method": "r²SCAN+rVV10", "program": "our DFT code", "energy_above_hull_meV_per_atom": 69, "magnetic_order": "antiferromagnetic"}, "notes_on_the_results": {"notes": ["The remaining notes are on the crystal's structure and ground state.", "In r²SCAN+rVV10, a gap as narrow as this crystal's is often half the real one, or less."]}, "run_times": {"this_property": ["Our DFT code, r²SCAN+rVV10 single point with density of states (40 atoms, 48 k-points, 196-point k-mesh for the density of states, spin-polarised): 29 min on 16 vCPUs (Intel Xeon)."]}}